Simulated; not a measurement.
{"formula": "NaHoNiWO6", "space_group": "P2_1", "property": "band gap", "method": {"name": "HSE06, without phonons or spin–orbit coupling, but for the values that name the coupling", "program": "our DFT code", "known_error": "In our tests on 44 magnetic insulators of 3d metals, HSE06 missed the measured gap, mostly an edge of absorption, by 0.7 eV on average, and was usually too wide."}, "notes": ["Whether the gap is direct is judged in the zone of the magnetic cell, which is twice as large as the crystal's primitive cell and folds its bands.", "Real 4f levels can lie within the gap, and absorb light below it.", "Excitations within a partly filled d shell can absorb light far below this gap.", "That is with the moments along c, and is only an estimate, since a magnet's band edges may be other states in the two methods.", "The remaining notes are on the crystal's structure and ground state.", "Ho is calculated as trivalent, with its 4f electrons held in the core, so their moment and levels are left out. Its PAW file is pslibrary's, regenerated with an added f projector that was set by agreement with VASP.", "The ground state's values with spin–orbit coupling are our DFT code's without it, plus the changes that VASP finds in r²SCAN+U, since our DFT code can't add it with our PAW files that hold 4f electrons in the core.", "r²SCAN+U can choose the wrong magnetic order, or give one to a crystal that really has none."], "caution": "The crystal's structure or ground state is in some doubt; see the notes after the results.", "values": {"band_gap_eV": 4.35, "gap_type": "indirect, but nearly direct", "least_direct_gap_eV": 4.38, "band_gap_with_spin_orbit_eV": 4.2, "sizes_of_the_largest_moments_within_atomic_spheres_μB": {"Ni": 1.72}}, "structure": {"cell": {"a": 5.298, "b": 5.492, "c": 7.731, "beta": 90.11}, "sites": [["Na", "2a", 0.2458, 0, 0.0016], ["Ho", "2a", 0.2659, 0.1056, 0.5007], ["Ni", "2a", 0.2498, 0.5445, 0.7497], ["W", "2a", 0.239, 0.5394, 0.2348], ["O", "2a", 0.0565, 0.2185, 0.779], ["O", "2a", 0.0762, 0.238, 0.2167], ["O", "2a", 0.1423, 0.5039, 0.4955], ["O", "2a", 0.3293, 0.5696, 0.0095], ["O", "2a", 0.4385, 0.8193, 0.3155], ["O", "2a", 0.4649, 0.845, 0.6854]], "relaxed_in": "r²SCAN+U (U = 2.4 eV on Ni and 3 eV on W)", "starting_structure": "a calculated one from the Open Quantum Materials Database"}, "ground_state": {"method": "r²SCAN+U", "program": "our DFT code", "energy_above_hull_meV_per_atom": 8, "band_gap_eV": 3.46, "band_gap_with_spin_orbit_eV": 3.32, "magnetic_order_without_4f_moments": "antiferromagnetic"}, "notes_on_the_results": {"notes": ["The gap with spin–orbit coupling is HSE06's, less the 0.15 eV that the coupling takes from the gap in VASP's r²SCAN+U on this structure.", "The remaining notes are on the crystal's structure and ground state.", "The ground state's band edges weren't searched for again with spin–orbit coupling, so its gap with that may be too wide."]}, "run_times": {"this_property": ["Our DFT code, HSE06 single point with band energies (40 atoms, 12 k-points, bands at 6 k-points, spin-polarised): 25 min on 16 vCPUs (AMD EPYC)."]}}